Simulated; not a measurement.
{"formula": "ScFe6Sn6", "space_group": "P6/mmm", "property": "optical response and colour of a metal", "method": {"name": "r²SCAN", "program": "dft", "known_error": "In our tests on 21 metals, its reflectance near 633 nm missed the measured one by 4 percentage points in the median, but by 19 to 28 in copper, TiN and AuAl₂, and in an earlier test by 38 in VN."}, "notes": ["The spectrum is that of independent particles, without local fields or spin–orbit coupling. The free electrons' damping isn't calculated, but taken as 0.1 eV. The transitions between bands are smeared by 0.1 eV, and their lifetimes, which would smooth peaks and dips, are left out.", "A reflectance is a flat surface's at normal incidence, and the colour is that of its mirror reflection in daylight. They and ε are means over polarisations. The film is free-standing and has that mean ε, and the sunlight is AM1.5G. The sphere is far smaller than the wavelength, and a value for a range is a mean over photon energy. The dip is the lowest clear local minimum from 390 to 750 nm, and its place is only rough.", "These are the figures of the magnetic order that is given, and can change much with that order. The plasma energy and colour can be far off if the moments are false.", "The lowest plasmon is taken as the first energy at which ε₁ rises through zero with an ε₂ under 2, or under 5 if that zero is sharp. The strongest peak of energy loss can lie far higher. Over 8 eV ε₁ often grazes zero, so the plasmon can be many eV wide, and another zero could have counted. Its energy hasn't been tested against measurement.", "The remaining notes are on the crystal's structure and ground state.", "r²SCAN puts the magnetic metals Cr, Fe and Co too low in energy beside many of their compounds, so one that has been made can seem unstable, most of all where that element is among its competing phases. r²SCAN puts grey tin, the reference for Sn, about 0.1 eV per atom too far below white tin, the metal (against the real difference in Mehl et al., arXiv:2010.07168). So a metal's formation energy can be about 0.1 eV too high for each Sn atom, as our fit to measured intermetallics also finds, with a wide scatter. That changes its energy above the hull only where elemental Sn is a competing phase.", "r²SCAN can give a metal moments that are too large, or that the real one lacks, and can choose the wrong order."], "structure": {"cell": {"a": 5.367, "c": 8.911}, "sites": [["Sc", "1a", 0, 0, 0], ["Fe", "6i", 0.5, 0, 0.2467], ["Sn", "2c", "1/3", "2/3", 0], ["Sn", "2d", "1/3", "2/3", 0.5], ["Sn", "2e", 0, 0, 0.331]], "relaxed_in": "r²SCAN", "starting_structure": "a calculated one from the Materials Project"}, "values": {"unscreened_plasma_energy_of_free_electrons_eV": 2.24, "least_unscreened_plasma_energy_over_polarisations_eV": 2.09, "polarisation_of_plasmon_and_onset": "along c", "lowest_plasmon_eV": 15.85, "interband_onset_eV": null, "reflectance_percent": {"450 nm": 49, "550 nm": 52, "633 nm": 53, "650 nm": 53}, "permittivity_at_633_nm": {"ε1": 5.0, "ε2": 24}, "dip_in_reflectance": {"wavelength_nm": 500, "reflectance_percent": 47}, "interband_ε2": {"0.5 eV": 46, "0.75 eV": 49, "1 eV": 35, "1.25 eV": 31, "1.5 eV": 26, "2 eV": 23, "3 eV": 20, "5 eV": 11}, "colour_CIELAB": {"L*": 77, "a*": 2, "b*": 2, "C*": 3}, "sunlight_absorbed_by_an_opaque_piece_percent": 45, "daylight_through_a_10_nm_film_percent": 22, "width_of_hyperbolic_range_eV": 0.0, "absorption_of_a_small_sphere_in_water_um2_per_um3": {"400 to 700 nm": 11, "700 to 1350 nm": 4.3}, "mean_interband_ε2_from_800_to_2500_nm": 38}, "ground_state": {"method": "r²SCAN", "program": "dft", "energy_above_hull_meV_per_atom": 51, "magnetic_order": "antiferromagnetic"}, "notes_on_the_results": {"notes": ["The free electrons' plasma energy is 2.24 eV (2.1 across c and 2.5 along c). The plasmon is given for light polarised along c, where the crystal conducts best. That polarisation's ε₁ first rises through zero at 0.31 eV, but with an ε₂ of 60 that is too damped to count as a plasmon. The lowest zero that is sharp, or has little loss, is the plasmon at 15.85 eV.", "Up to 8 eV, the mean ε₂ of the transitions between bands has a local peak of 53 at 0.6 eV. For light polarised along c, the ε₂ of the transitions between bands is already over 1 at 0.3 eV, the lowest energy that is looked at, so no onset is given. A clear window, in which it stays under 1 just above the plasmon, is looked for only where the plasmon lies under 5 eV.", "At 633 nm, depending on the polarisation, it reflects 50% across c and 59% along c, a contrast of 9 points.", "The absorption of a small sphere of it in water has no strong, clear peak between 0.5 and 5 eV, but rises to 48 μm² per μm³ by 5 eV. The sphere's plasmon needs ε₁ near −3.5 and a small ε₂.", "From 2.09 eV to 2.35 eV, ε₁ is negative for one polarisation and positive for another, and that is the widest of several such stretches. But to count as hyperbolic it has to be larger in size than ε₂ in both, and no such range is 0.05 eV wide. Within that stretch it comes nearest at 2.24 eV, where ε is 5.3 + 20i across c and −3.6 + 22i along c."]}, "run_times": {"this_property": ["r²SCAN single point with independent-particle optics (13 atoms, 486 k-points, 101 empty bands, spin-polarised): 89 min on 16 vCPUs (AMD EPYC)."]}}